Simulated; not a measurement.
{"series": "Sn on Sb's site in different crystals, at a charge of −1, as a scatterer of heat", "what_changes": "the host, in order of its own conductivity", "about": "These values are gathered from the members' own records, and the series may have further members that aren't given here. A pair of members is compared in the methods that have both. The methods disagree on it if two put it in opposite orders, each by more than any stated margin, and it's otherwise too close to tell if one is within that margin. Signs are counted likewise. A percentage is null where the mean size is within the margin. Agreement between methods doesn't show that they're right.", "quantities": [{"quantity": "the thermal resistivity that 1e20 defects per cm³ add at 300 K, in m K/kW", "methods_and_checks": ["Each value is from VASP's force constants in that method, our T-matrix for one defect, and phono3py's Boltzmann equation, with our own sum over the three lowest branches. HSE06 and PBEsol take part of their force constants from r²SCAN, so the three aren't independent. Scattering by free carriers is left out, and for dopants that give them the measured added resistivity is typically four times r²SCAN's. For other impurities r²SCAN's is typically off by a factor of 1.6, either way. Both missed our pass mark of 1.5. Defects nearly always lower the conductivity, so the tally of signs says little here."]}, {"quantity": "the fall in the conductivity, as a mean over directions, at 300 K with 1e20 defects per cm³, in per cent", "methods_and_checks": ["Each value is from VASP's force constants in that method, our T-matrix for one defect, and phono3py's Boltzmann equation, with our own sum over the three lowest branches. HSE06 and PBEsol take part of their force constants from r²SCAN, so the three aren't independent. Scattering by free carriers is left out, and for dopants that give them the measured added resistivity is typically four times r²SCAN's. For other impurities r²SCAN's is typically off by a factor of 1.6, either way. Both missed our pass mark of 1.5. Defects nearly always lower the conductivity, so the tally of signs says little here."]}, {"quantity": "the guest's mean stiffness against being moved alone, as a change in per cent from that of the atom that it replaces", "methods_and_checks": ["Each value is from VASP's force constants in that method, our T-matrix for one defect, and phono3py's Boltzmann equation, with our own sum over the three lowest branches. HSE06 and PBEsol take part of their force constants from r²SCAN, so the three aren't independent. Scattering by free carriers is left out, and for dopants that give them the measured added resistivity is typically four times r²SCAN's. For other impurities r²SCAN's is typically off by a factor of 1.6, either way. Both missed our pass mark of 1.5."]}]}